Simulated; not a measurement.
{"formula": "Ca4P", "space_group": "Pm-3m", "property": "relaxed structure and formation energy", "method": {"name": "r²SCAN+rVV10", "program": "dft"}, "notes": ["A learned potential took the relaxation's first steps, and DFT finished it. No distortion of lower symmetry was looked for, except any that an order of spins or orbitals brings, so the crystal may be unstable against one.", "The hull is built from a list of measured and predicted phases of these elements, in the same method. Most of those were relaxed by a learned potential and then loosely by DFT, which in a few left the potential's cell as it was.", "The states at the Fermi level are averaged over about 0.1 eV.", "A label such as Ca1 counts that element's sites, in the structure's order.", "The formation energy is relative to fcc Ca and black P (measured enthalpies usually start from red P or else from white P, which lies higher).", "Our list of phases has no other structure of this formula, so none was compared."], "caution": "Some of these results are doubtful; see the notes after them.", "structure": {"cell": {"a": 5.658}, "sites": [["Ca", "1a", 0, 0, 0], ["Ca", "3c", 0, 0.5, 0.5], ["P", "1b", 0.5, 0.5, 0.5]], "relaxed_in": "r²SCAN+rVV10", "before_relaxation": {"source": "a calculated one from the Alexandria database", "space_group": "Pm-3m", "cell": {"a": 5.664}, "sites": [["Ca", "1a", 0, 0, 0], ["Ca", "3c", 0, 0.5, 0.5], ["P", "1b", 0.5, 0.5, 0.5]]}}, "values": {"formation_energy_eV_per_atom": -0.56, "energy_above_hull_meV_per_atom": 123, "cohesive_energy_eV_per_atom": 3.04, "band_gap_eV": 0.0, "states_at_fermi_level_per_eV_per_atom": 0.65, "unenhanced_sommerfeld_coefficient_mJ_per_K2_per_mol_of_atoms": 1.53, "density_g_per_cm3": 1.75, "volume_Å3_per_atom": 36.23, "magnetic_order": "ferromagnetic", "kind_of_order_is_decided_in_this_method": false, "net_moment_μB_per_formula_unit": 1.03, "dimensions_of_bonding": 3, "is_polar": false, "nearest_neighbours_Å": {"Ca–P": 2.83, "Ca–Ca": 4.0}, "neighbours": {"Ca1": "12 Ca at 4.00 Å [cuboctahedron]", "Ca2": "2 P at 2.83 Å (180° apart) and 12 Ca at 4.00 Å", "P": "6 Ca at 2.83 Å [PCa₆ octahedron]"}, "lowest_mixture_of_other_formulas": [{"formula": "Ca5P3", "space_group": "P6_3/mcm", "share_of_atoms": 0.533, "formation_energy_eV_per_atom": -1.28, "structure_is_by_analogy": true}, {"formula": "Ca", "share_of_atoms": 0.467}], "energy_above_that_mixture_meV_per_atom": 123}, "notes_on_the_results": {"notes": ["The magnetic order is undecided, since a rougher run with opposed spins, which are slight within the atomic spheres, ended near or below parallel spins and wasn't followed up. DFT often gives a metal weak moments that the real one lacks, so this one's may not be real."], "on_the_method": {"known_error": "On compounds with a large volume per atom in our tests, it missed measured formation enthalpies by 0.06 eV per atom and volumes by 1.7% on average. Its competing phases and elements may have used any of our builds. Put on one zero, their energies agreed within 0.13 meV per atom in nine of ten, but about one magnetic run in fifty ended in another state."}}, "run_times": {"relaxation_and_ground_state": ["The learned potential PET-MAD, first guess at the structure, which DFT may not use (5 atoms): 8 s on 4 vCPUs (Intel Xeon).", "r²SCAN+rVV10 single point, 6 runs: from 6 s (5 atoms, 256 k-points, light settings) to 31 s (10 atoms, 128 k-points, spin-polarised, light settings) on 4 vCPUs (AMD EPYC), summing to 86 s.", "r²SCAN+rVV10 single point (20 atoms, 64 k-points, spin-polarised, light settings): 18 s on 16 vCPUs (AMD EPYC).", "r²SCAN+rVV10 relaxation, 2 runs (5 atoms, spin-polarised): 7 s (500 k-points, 3 steps) and 12 s (256 k-points, 4 steps) on 16 vCPUs (AMD EPYC).", "r²SCAN+rVV10 relaxation (5 atoms, 500 k-points, 4 steps): 9 s on 4 vCPUs (AMD EPYC).", "r²SCAN+rVV10 single point with band energies (5 atoms, 500 k-points, bands at 55 k-points, spin-polarised): 9 s on 16 vCPUs (AMD EPYC).", "Together these used 19 vCPU-minutes."]}}